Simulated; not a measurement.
{"formula": "CsNO3", "space_group": "P3_1", "property": "surface energy and band edges", "of": {"face": "(0 0 0 1)", "terminations": ["CsO, with O at 0.13 Å beneath it as cut", "Cs, with CsO at 0.13 Å beneath it as cut"]}, "method": {"name": "r²SCAN on a slab", "program": "dft"}, "notes": ["The cut parts a slightly buckled plane of atoms, and a face that ends in the whole plane can have very different values.", "The cut breaks 26.3 Cs–O (3.13 to 3.56 Å) bonds per nm², for the two new faces together.", "The slab's two sides differ, so its energy and stress are their means, and any pair of numbers is in the order of the terminations.", "The slab is bare and stoichiometric. A learned potential (PET-OMat) chose its cut.", "The remaining notes are on the crystal's structure and ground state.", "The gap in r²SCAN is typically 20 to 30% too narrow, by our tests."], "caution": "Some of these results are doubtful; see the notes after them.", "values": {"mean_surface_energy_J_per_m2": null, "ionisation_energy_eV": null, "electron_affinity_eV": null}, "structure": {"cell": {"a": 10.881, "c": 7.709}, "sites": [["Cs", "3a", 0.0988, 0.2208, 0], ["Cs", "3a", 0.1099, 0.5548, 0.3496], ["Cs", "3a", 0.4455, 0.2296, 0.3709], ["N", "3a", 0.0963, 0.8981, 0.1346], ["N", "3a", 0.1358, 0.5978, 0.8249], ["N", "3a", 0.4673, 0.2269, 0.9029], ["O", "3a", 0.0132, 0.2347, 0.4285], ["O", "3a", 0.0687, 0.8173, 0.2617], ["O", "3a", 0.0761, 0.4678, 0.7979], ["O", "3a", 0.1018, 0.6475, 0.9511], ["O", "3a", 0.1099, 0.1059, 0.3773], ["O", "3a", 0.2326, 0.6825, 0.7237], ["O", "3a", 0.4221, 0.3088, 0.9417], ["O", "3a", 0.4228, 0.1488, 0.7724], ["O", "3a", 0.5601, 0.2232, -0.0025]], "relaxed_in": "r²SCAN", "starting_structure": "a calculated one from the Materials Project", "slab": {"atoms": 135, "thickness_A": 23.1, "surface_cell": {"a": 10.88, "b": 10.88, "gamma": 120.0}}}, "ground_state": {"method": "r²SCAN", "program": "dft", "energy_above_hull_meV_per_atom": 0, "magnetic_order": "none"}, "notes_on_the_results": {"notes": ["As cut, the slab has an electric field inside, from a polar cut or from charge that passes between its sides, and it wasn't relaxed. Another termination of this face needn't have one. Such a field tilts a slab's levels, and makes its energy depend on its thickness. So its figures are unreliable, and none is given as a value."], "on_the_method": {"known_error": "None applies, since it gives no value."}}, "run_times": {"this_property": ["The learned potential PET-OMat, first guess at the structure, which DFT may not use (45 atoms): 14 s on 4 vCPUs (Intel Xeon).", "The learned potential PET-OMat, screening and relaxations of candidate slabs, 5 runs: from 4.2 min (at most 128 atoms, 1 face) to 16 min (at most 200 atoms, 10 faces) on 16 vCPUs, summing to 41 min.", "r²SCAN single point, 28 runs: from 14 s (45 atoms, 18 k-points) to 12 min (135 atoms, 25 k-points, cell with vacuum) on 16 vCPUs, summing to 61 min.", "r²SCAN single point (45 atoms, 16 k-points): 48 s on 4 vCPUs (Intel Xeon).", "r²SCAN relaxation in a fixed cell, 8 runs (cell with vacuum): from 77 s (135 atoms, 3 k-points, 6 steps) to 3.0 min (90 atoms, 6 k-points, 10 steps) on 16 vCPUs, summing to 14 min.", "r²SCAN single point with band energies, 4 runs (135 atoms, 6 k-points, cell with vacuum): from 2.3 min (bands at 11 k-points) to 3.9 min (bands at 17 k-points) on 16 vCPUs, summing to 13 min.", "r²SCAN single point with band energies (45 atoms, 9 k-points, bands at 1 k-point): 29 s on 4 vCPUs (Intel Xeon).", "HSE06 single point with band energies (45 atoms, 9 k-points, bands at 2 k-points): 64 s on 16 vCPUs (Intel Xeon).", "HSE06 single point, 4 runs (90 atoms, cell with vacuum): from 1.9 min (4 k-points) to 4.4 min (2 k-points) on 16 vCPUs, summing to 12 min.", "Together these used 38 vCPU-hours.", "These runs were for 8 cuts of its faces together."]}}